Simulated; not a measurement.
{"formula": "Tl3LaPu2Te6", "space_group": "C2/m", "property": "relaxed structure and formation energy", "method": {"name": "r²SCAN+rVV10", "program": "dft", "known_error": "On compounds of Pa to Cm in our tests, with or without rVV10, it missed over 50 measured formation enthalpies by 0.07 to 0.08 eV per atom and 147 volumes by 2.2% on average."}, "notes": ["A learned potential took the relaxation's first steps, and DFT finished it. No distortion of lower symmetry was looked for, except any that an order of spins or orbitals brings, so the crystal may be unstable against one.", "The values with spin–orbit coupling rest on a further run, with no atom moved and the spins started along c. All the others leave it out. With Pa to Cm we haven't tested the coupling's effect on the formation energy against measurement, and it can differ much between functionals and between programs.", "The hull is built from a list of measured and predicted phases of these elements, in the same method. Most of those were relaxed by a learned potential and then loosely by DFT, which in a few left the potential's cell as it was.", "In our tests the cohesive energies of Th to Cm missed by up to 1 eV per atom.", "Without spin–orbit coupling, which lowers free atoms of Tl, Pb, Bi and Po, the cohesive energy is too high.", "The density takes Pu's mass number as 244.", "A label such as Tl1 counts that element's sites, in the structure's order.", "Our list of phases has no other structure of this formula, so none was compared.", "A partly filled 5f shell has several states in r²SCAN, and a calculation can end in one that is up to 0.1 eV per atom above the lowest, with another gap and another ranking of the magnetic orders.", "The moments on plutonium are the spins alone, without the orbital moment, which opposes the spin and is usually as large or larger. The real moments on plutonium, and their order, may be quite different, or they may vanish. With five 5f electrons plutonium's real moment is about 1 μB at most, and with six it is zero, so a larger spin here doesn't mean a larger real moment.", "Plutonium has no stable isotope, so this crystal is radioactive.", "Its gap is called direct or indirect in the zone of the magnetic cell, which is twice as large as the crystal's primitive cell and folds its bands.", "With moments on an open 5f shell, the gap in r²SCAN+rVV10 was typically one to two thirds of HSE06's in our tests, both without spin–orbit coupling, which may narrow them.", "r²SCAN+rVV10 can choose the wrong magnetic order, or give one to a crystal that really has none."], "caution": "Some of these results are doubtful; see the notes after them.", "structure": {"cell": {"a": 7.866, "b": 13.769, "c": 8.44, "beta": 108.44}, "sites": [["Tl", "2a", 0, 0, 0], ["Tl", "4g", 0, 0.335, 0], ["La", "2d", 0, 0.5, 0.5], ["Pu", "4h", 0, 0.1672, 0.5], ["Te", "4i", 0.2322, 0, 0.719], ["Te", "8j", 0.244, 0.3304, 0.722]], "relaxed_in": "r²SCAN+rVV10", "before_relaxation": {"source": "a calculated one from the Alexandria database", "space_group": "C2/m", "cell": {"a": 7.902, "b": 13.682, "c": 8.547, "beta": 107.95}, "sites": [["Tl", "2a", 0, 0, 0], ["Tl", "4g", 0, 0.3352, 0], ["La", "2d", 0, 0.5, 0.5], ["Pu", "4h", 0, 0.1671, 0.5], ["Te", "4i", 0.2289, 0, 0.7152], ["Te", "8j", 0.244, 0.3288, 0.7176]]}}, "values": {"formation_energy_eV_per_atom": -1.137, "energy_above_hull_meV_per_atom": 0, "cohesive_energy_eV_per_atom": 3.95, "band_gap_eV": 0.61, "gap_is_direct": true, "least_direct_gap_eV": 0.61, "density_g_per_cm3": 7.68, "volume_Å3_per_atom": 36.13, "magnetic_order": "antiferromagnetic", "kind_of_order_is_decided_in_this_method": true, "net_moment_μB_per_formula_unit": 0.0, "formation_energy_with_spin_orbit_eV_per_atom": -1.083, "band_gap_with_spin_orbit_eV": 0.51, "dimensions_of_bonding": 3, "is_polar": false, "nearest_neighbours_Å": {"Pu–Te": 3.15, "La–Te": 3.21, "Tl–Te": 3.42}, "neighbours": {"Tl1": "6 Te (2 at 3.42 and 4 at 3.47 Å) [TlTe₆ octahedron, angles 82 to 98°]", "Tl2": "6 Te (2 at 3.43 and 4 at 3.47 Å) [TlTe₆ octahedron, angles 82 to 98°]", "La": "6 Te (2 at 3.21 and 4 at 3.22 Å) [LaTe₆ octahedron]", "Pu": "6 Te (4 at 3.15 and 2 at 3.16 Å) [PuTe₆ octahedron, angles 86 to 92°]", "Te1": "2 Pu at 3.15 Å, 1 La at 3.21 Å and 3 Tl (1 at 3.42 and 2 at 3.47 Å)", "Te2": "2 Pu at 3.15 and 3.16 Å, 1 La at 3.22 Å and 3 Tl (1 at 3.43 and 2 at 3.47 Å)"}, "lowest_mixture_of_other_formulas": [{"formula": "TlPuTe2", "space_group": "R-3m", "share_of_atoms": 0.667, "formation_energy_eV_per_atom": -1.043, "structure_is_from": "Alexandria"}, {"formula": "TlLaTe2", "space_group": "R-3m", "share_of_atoms": 0.333, "formation_energy_eV_per_atom": -1.321, "structure_is_by_analogy": true}], "energy_above_that_mixture_meV_per_atom": -1}, "notes_on_the_results": {"notes": ["Through its 6 Te, each Tl shares edges with 6 Tl, 2 La and 4 Pu, and corners with 2 La and 4 Pu. Through its 6 Te, La shares edges with 6 Tl and 6 Pu, and corners with 6 Tl. Through its 6 Te, Pu shares edges with 6 Tl, 3 La and 3 Pu, and corners with 6 Tl.", "The formation energy is relative to hcp Tl, double hcp La, distorted δ-Pu (not its usual form, antiferromagnetic in r²SCAN+rVV10, unlike the real metal) and trigonal Te.", "Spin–orbit coupling changes the gap by at most a third, and on average narrows the direct gaps by under a third of the least one, so the bands are taken not to be inverted by it. Its band edges weren't searched for again with spin–orbit coupling, so its gap with that may be too wide."]}, "run_times": {"relaxation_and_ground_state": ["The learned potential PET-OMat, first guess at the structure, which DFT may not use (12 atoms): 11 s on 4 vCPUs (AMD EPYC).", "r²SCAN+rVV10 single point, 4 runs (12 atoms, spin-polarised): from 55 s (30 k-points, light settings) to 3.0 min (3×3×3 k-mesh) on 4 vCPUs, summing to 6.8 min.", "r²SCAN+rVV10 single point, 15 runs (spin-polarised): from 43 s (12 atoms, 36 k-points, light settings) to 8.5 min (24 atoms, 48 k-points) on 16 vCPUs, summing to 28 min.", "r²SCAN+rVV10 relaxation, 6 runs (spin-polarised): from 89 s (12 atoms, 96 k-points, 2 steps) to 7.3 min (24 atoms, 30 k-points, 6 steps) on 16 vCPUs, summing to 22 min.", "r²SCAN+rVV10 relaxation (24 atoms, 48 k-points, spin-polarised, 4 steps): 14 min on 32 vCPUs (Intel Xeon).", "r²SCAN+rVV10 single point with band energies, 3 runs (24 atoms, spin-polarised): from 2.2 min (18 k-points, bands at 11 k-points) to 3.7 min (48 k-points, bands at 17 k-points) on 16 vCPUs, summing to 8.9 min.", "r²SCAN+rVV10+SOC single point with band energies (24 atoms, 18 k-points, bands at 11 k-points): 28 min on 16 vCPUs (Intel Xeon).", "Together these used 31 vCPU-hours."]}}